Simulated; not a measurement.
{"formula": "SbP5O15", "space_group": "P2_1/m", "property": "one free layer's structure and bands, and the energy to peel it off the crystal", "method": {"name": "r²SCAN+rVV10, with HSE06 for the gap that is marked so", "program": "dft", "known_error": "In our tests its exfoliation energies lay within the wide scatter of measurements for three crystals and 35% under the one measurement for a fourth, the gaps of 11 monolayers were on average a fifth narrower than tunnelling spectra give on a substrate (which itself narrows them), and the ionisation energies of three dichalcogenides were within 0.15 eV of the usual values on a substrate, so that with the narrow gaps their affinities came out 0.4 to 0.6 eV too large, while wide-gap BN's ionisation energy was 1.5 eV too small. Those tests were all without HSE06."}, "notes": ["X lies along the layer's a, and Y along its b.", "The layer's other figures leave out spin–orbit coupling.", "The shortest contact between the crystal's layers is O–O.", "The layer was relaxed with about 14 Å of vacuum between its images, keeping its symmetry, and wasn't tested for distortions or unstable vibrations. Its cell is converged to about 0.3% by its stress, with any steps made between relaxations in fixed cells.", "The space group and the ground state are the bulk crystal's, as are the sizes of the errors in the later notes, though their warnings about the method hold for the layer too.", "The remaining notes are on the crystal's structure and ground state.", "The gap in r²SCAN+rVV10 is typically 20 to 30% too narrow, by our tests."], "caution": "Some of these results are doubtful; see the notes after them.", "structure": {"free_layer": {"layer_group_in_its_standard_setting": "p2_1/m11", "cell": {"a": 5.21, "b": 13.45, "gamma": 90.0}, "columns": ["element", "x", "y", "height_Å"], "atoms": [["Sb", 0.0, 0.0, 0.0], ["Sb", 0.0, 0.5, 0.0], ["P", 0.6284, 0.75, -4.396], ["P", 0.7127, 0.578, -2.616], ["P", 0.7127, 0.922, -2.616], ["P", 0.4983, 0.1413, -0.023], ["P", 0.4983, 0.3587, -0.023], ["P", 0.5017, 0.6413, 0.023], ["P", 0.5017, 0.8587, 0.023], ["P", 0.2873, 0.078, 2.616], ["P", 0.2873, 0.422, 2.616], ["P", 0.3716, 0.25, 4.396], ["O", 0.7139, 0.75, -5.769], ["O", 0.3747, 0.75, -3.766], ["O", 0.8002, 0.6576, -3.581], ["O", 0.8002, 0.8424, -3.581], ["O", 0.572, 0.0106, -2.98], ["O", 0.572, 0.4894, -2.98], ["O", 0.9636, 0.5598, -1.731], ["O", 0.9636, 0.9402, -1.731], ["O", 0.5346, 0.6436, -1.486], ["O", 0.5346, 0.8564, -1.486], ["O", 0.2989, 0.0759, -0.704], ["O", 0.2989, 0.4241, -0.704], ["O", 0.4492, 0.25, -0.567], ["O", 0.7703, 0.1155, -0.447], ["O", 0.7703, 0.3845, -0.447], ["O", 0.2297, 0.6155, 0.447], ["O", 0.2297, 0.8845, 0.447], ["O", 0.5508, 0.75, 0.567], ["O", 0.7011, 0.5759, 0.704], ["O", 0.7011, 0.9241, 0.704], ["O", 0.4654, 0.1436, 1.486], ["O", 0.4654, 0.3564, 1.486], ["O", 0.0364, 0.0598, 1.731], ["O", 0.0364, 0.4402, 1.731], ["O", 0.428, 0.5106, 2.98], ["O", 0.428, 0.9894, 2.98], ["O", 0.1998, 0.1576, 3.581], ["O", 0.1998, 0.3424, 3.581], ["O", 0.6253, 0.25, 3.766], ["O", 0.2861, 0.25, 5.769]], "relaxed_in": "r²SCAN+rVV10"}, "bulk_crystal": {"cell": {"a": 5.253, "b": 13.673, "c": 7.707, "beta": 102.21}, "sites": [["Sb", "2a", 0, 0, 0], ["P", "2e", -0.1876, 0.25, 0.5719], ["P", "4f", 0.1755, 0.582, 0.6611], ["P", "4f", 0.4906, 0.6416, 1.0107], ["O", "2e", -0.0494, 0.25, 0.7579], ["O", "2e", 0.4975, 0.25, 0.9217], ["O", "2e", 0.5297, 0.25, 0.5059], ["O", "4f", -0.0407, 0.5634, 0.7729], ["O", "4f", -0.0543, 0.1614, 0.4703], ["O", "4f", 0.2368, 0.101, -0.0608], ["O", "4f", 0.2974, 0.4962, 0.6049], ["O", "4f", 0.3038, 0.5848, 0.0991], ["O", "4f", 0.3925, 0.6461, 0.8085]], "relaxed_in": "r²SCAN+rVV10", "starting_structure": "a calculated one from the Materials Project"}}, "values": {"exfoliation_energy_meV_per_Å2": 34.3, "exfoliation_energy_meV_per_atom": 59, "exfoliation_energy_without_relaxing_the_layer_meV_per_Å2": 42.2, "layer_band_gap_eV": 0.88, "layer_gap_is_direct": null, "layer_least_direct_gap_eV": 0.94, "layer_least_direct_gap_at": "Γ", "layer_band_gap_hse06_eV": 1.92, "layer_band_gap_with_spin_orbit_eV": 0.89, "layer_ionisation_energy_eV": 8.7, "layer_electron_affinity_eV": 7.82, "layer_magnetic_order": "none", "layer_thickness_between_outermost_nuclei_Å": 11.54, "layer_strain_when_freed_percent": {"least": -1.6, "greatest": -0.8}, "layer_spacing_in_the_crystal_Å": 7.53, "shortest_contact_between_layers_Å": 2.73}, "ground_state": {"method": "r²SCAN+rVV10", "program": "dft", "energy_above_hull_meV_per_atom": 96, "magnetic_order": "none"}, "notes_on_the_results": {"notes": ["The layer's gap comes out indirect, with its valence top at X and its conduction bottom at Γ, but by under 0.1 eV, too little for the method to settle.", "In HSE06, by the DFT code, at the same positions and without spin–orbit coupling, the layer's gap is 1.92 eV, direct or nearly so. The crystal's gap in HSE06 is 2.71 eV.", "In the DFT code's r²SCAN+rVV10, the layer's gap is 0.89 eV with spin–orbit coupling and 0.88 eV without.", "The remaining notes are on the crystal's structure and ground state.", "The crystal's relaxation moved far from the starting structure."]}, "run_times": {"this_property": ["r²SCAN+rVV10 single point, 12 runs (42 atoms): from 8 s (40 k-points) to 22 s (18 k-points, cell with vacuum) on 16 vCPUs (AMD EPYC), summing to 2.7 min.", "r²SCAN+rVV10 relaxation in a fixed cell, 4 runs (42 atoms, 10 k-points, cell with vacuum): from 37 s to 48 s (both of those: 10 steps) on 16 vCPUs (AMD EPYC), summing to 3.0 min.", "r²SCAN+rVV10 single point with band energies, 4 runs (42 atoms, cell with vacuum): from 41 s (16 k-points, bands at 37 k-points) to 62 s (18 k-points, bands at 38 k-points) on 16 vCPUs (AMD EPYC), summing to 3.6 min.", "HSE06 single point with band energies, 2 runs (42 atoms): 35 s (24 k-points, bands at 3 k-points) and 47 s (4 k-points, bands at 2 k-points, cell with vacuum) on 32 vCPUs (AMD EPYC).", "r²SCAN+rVV10+SOC single point with band energies (42 atoms, 8 k-points, bands at 12 k-points, cell with vacuum): 66 s on 16 vCPUs (AMD EPYC).", "Together these used 3.5 vCPU-hours."]}}